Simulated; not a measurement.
{"series": "The resistivity of foreign atoms on the Al site of ScAl", "what_changes": "the foreign element", "about": "These values are gathered from the members' own records, and the series may have further members that aren't given here. A pair of members is compared in the methods that have both. The methods disagree on it if two put it in opposite orders, each by more than any stated margin, and it's otherwise too close to tell if one is within that margin. Signs are counted likewise. A percentage is null where the mean size is within the margin. Agreement between methods doesn't show that they're right.", "quantities": [{"quantity": "the added resistivity in the dilute limit, in µΩ·cm per at.%, as a mean over directions", "methods_and_checks": ["The cold residual resistivity of a lone relaxed defect, by plane-wave PAW DFT, with no spin–orbit coupling. This method passed its lab check on elemental metals. The main method differed from the measured residual resistivities of 67 solutes and vacancies, in 12 elemental metals, by 30% on average, where our limit for passing is 35%. The 6 vacancies were off by a factor of 1.6 on average (5 too high), and the 12 solutes in cobalt by a factor of 1.6 on average (11 too low). The worst was a magnetic solute, too low by a factor of 4.9 in r²SCAN, but within a quarter in three other functionals. The main method differed from 6 less certain values, among them Ru's only two, by a factor of 2.3 on average. We found no measurement for Rh, Ir or a compound."], "members": [{"member": "O bound to a vacancy on the Al site", "r²SCAN": 19.8, "PBEsol": 21.1, "RPBE": 19.4, "LAK": 19.5}, {"member": "Cl bound to a vacancy on the Al site", "r²SCAN": 22.3, "PBEsol": 24.5, "RPBE": 21.8, "LAK": 21.2}], "agreement": {"margin": 0.1, "all methods": {"on_each_member's_sign": {"agree": 2, "disagree": 0}, "on_each_pair's_order": {"agree": 1, "disagree": 0}}, "PBEsol against r²SCAN": {"on_each_member's_sign": {"agree": 2, "disagree": 0}, "on_each_pair's_order": {"agree": 1, "disagree": 0}, "mean_difference": 1.75, "mean_absolute_difference_as_percent_of_the_mean_size": 8.3, "mean_absolute_difference_in_changes_between_members_as_percent_of_their_mean_size": 36.0}, "RPBE against r²SCAN": {"on_each_member's_sign": {"agree": 2, "disagree": 0}, "on_each_pair's_order": {"agree": 1, "disagree": 0}, "mean_difference": -0.45, "mean_absolute_difference_as_percent_of_the_mean_size": 2.1, "mean_absolute_difference_in_changes_between_members_as_percent_of_their_mean_size": 4.0}, "LAK against r²SCAN": {"on_each_member's_sign": {"agree": 2, "disagree": 0}, "on_each_pair's_order": {"agree": 1, "disagree": 0}, "mean_difference": -0.7, "mean_absolute_difference_as_percent_of_the_mean_size": 3.3, "mean_absolute_difference_in_changes_between_members_as_percent_of_their_mean_size": 32.0}}}]}